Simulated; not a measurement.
{"series": "CH3C(N)NC(CH2)CH2*, on the clean faces of conductors", "what_changes": "the face", "about": "These values are gathered from the members' own records, and the series may have further members that aren't given here. A pair of members is compared in the methods that have both. The methods disagree on it if two put it in opposite orders, each by more than any stated margin, and it's otherwise too close to tell if one is within that margin. Signs are counted likewise. A percentage is null where the mean size is within the margin. Agreement between methods doesn't show that they're right.", "quantities": [{"quantity": "the energy of 5 CH4(g) + 2 NH3(g) → CH3C(N)NC(CH2)CH2* + 9.5 H2(g), in eV", "methods_and_checks": ["Plane-wave PAW DFT. rev-vdW-DF2 made the structures and vibrations, from starts that learned potentials proposed, and r²SCAN+rVV10, optB88-vdW and RPBE are single points on those structures. optB88-vdW is close kin to rev-vdW-DF2, so their agreement shows little, and RPBE has no dispersion, so it binds large fragments too weakly. A star marks what is adsorbed. Each fragment is alone in its cell on a clean face, where a film that grows is crowded and rough. Energies are electronic, with no zero-point energy unless they say so. Against 9 binding energies of H, O and small molecules on Ru, Rh and Ir, derived from measurements, the mean absolute error was 0.33 eV (29% of the mean size) in rev-vdW-DF2, 0.49 (43%) in r²SCAN+rVV10, 0.33 (29%) in optB88-vdW and 0.29 (25%) in RPBE. In rev-vdW-DF2, all of them were too strong. RPBE's error is mostly that of NH₃ and two alkanes, which it binds too weakly or not at all. In rev-vdW-DF2, 7 differences between them of over 0.2 eV (0.61 on average) were 25% off, and 100% had the right sign. So rev-vdW-DF2 missed our pass mark (0.2 eV and 25%, with differences under 50% off and 85% right in sign). Trends between faces are barely tested. No measured case had a halogen, a precursor or a large ligand, or was on Mo or a compound."], "members": [{"member": "Cu(111)", "rev-vdW-DF2": 6.54, "r²SCAN+rVV10": 6.97, "optB88-vdW": 6.39, "RPBE": 8.89}, {"member": "δ-Ni₂Si(100)", "rev-vdW-DF2": 5.1, "r²SCAN+rVV10": 5.7, "optB88-vdW": 4.96, "RPBE": 7.35}], "agreement": {"margin": 0.05, "all methods but RPBE": {"on_each_member's_sign": {"agree": 2, "disagree": 0}, "on_each_pair's_order": {"agree": 1, "disagree": 0}}, "all methods": {"on_each_member's_sign": {"agree": 2, "disagree": 0}, "on_each_pair's_order": {"agree": 1, "disagree": 0}}, "r²SCAN+rVV10 against rev-vdW-DF2": {"on_each_member's_sign": {"agree": 2, "disagree": 0}, "on_each_pair's_order": {"agree": 1, "disagree": 0}, "mean_difference": 0.515, "mean_absolute_difference_as_percent_of_the_mean_size": 8.8, "mean_absolute_difference_in_changes_between_members_as_percent_of_their_mean_size": 11.8}, "optB88-vdW against rev-vdW-DF2": {"on_each_member's_sign": {"agree": 2, "disagree": 0}, "on_each_pair's_order": {"agree": 1, "disagree": 0}, "mean_difference": -0.145, "mean_absolute_difference_as_percent_of_the_mean_size": 2.5, "mean_absolute_difference_in_changes_between_members_as_percent_of_their_mean_size": 0.7}, "RPBE against rev-vdW-DF2": {"on_each_member's_sign": {"agree": 2, "disagree": 0}, "on_each_pair's_order": {"agree": 1, "disagree": 0}, "mean_difference": 2.3, "mean_absolute_difference_as_percent_of_the_mean_size": 39.5, "mean_absolute_difference_in_changes_between_members_as_percent_of_their_mean_size": 6.9}}}]}